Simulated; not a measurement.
{"formula": "SnBi2", "space_group": "C2/m", "property": "Bader charges", "method": {"name": "r²SCAN+rVV10, with Bader's analysis of the density", "program": "our DFT code", "known_error": "In our tests on over 100 crystals, our DFT code's and VASP's mean charges of an element differed by 0.01 e in the median, and by about 0.3 e at most, in perchlorates, where our DFT code's match a calculation with all the electrons."}, "notes": ["Sites are numbered by element in the order of the structure's list, and are given only where an element's atoms differ by 0.05 e or more.", "A Bader charge is not an oxidation state: in a salt it's usually smaller, and in an alloy it also counts how the atoms share the space.", "Our own script averages the atoms' charges, and gives any maximum of the density on a bond between two like atoms of a non-metal or metalloid to those atoms.", "Electrons between the atoms, as in an electride, count as an atom's unless the density has a maximum there.", "The values leave out spin–orbit coupling."], "caution": "The crystal's structure or ground state is in some doubt; see the notes after the results.", "structure": {"cell": {"a": 13.481, "b": 4.464, "c": 6.351, "beta": 90.47}, "sites": [["Sn", "4i", 0.1675, 0, 0.2517], ["Bi", "4i", 0.1714, 0, 0.7474], ["Bi", "4i", 0.4946, 0, 0.7556]], "relaxed_in": "r²SCAN+rVV10", "starting_structure": "a calculated one from the Open Quantum Materials Database"}, "values": {"mean_charges_e": {"Sn": 0.11, "Bi": -0.06}, "charges_of_unlike_sites_e": {"Bi1": -0.09, "Bi2": -0.03}, "mean_basin_volumes_Å3": {"Sn": 28.9, "Bi": 33.3}}, "ground_state": {"method": "r²SCAN+rVV10", "program": "our DFT code", "energy_above_hull_meV_per_atom": 74, "magnetic_order": "none"}, "notes_on_the_results": {"notes": ["The remaining notes are on the crystal's structure and ground state.", "The crystal's relaxation moved far from the starting structure."]}, "run_times": {"this_property": ["Our DFT code, r²SCAN+rVV10 single point with Bader charges (6 atoms, 480 k-points): 14 s on 16 vCPUs (Intel Xeon)."]}}